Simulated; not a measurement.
{"title": "Hydrogen abstraction by a radical, on α-cristobalite SiO₂(101) with 4.9 single silanols per nm²: first Si(OEt)₄ binds at O–H and loses OEt as EtOH; and in this step the radical O takes a hydrogen from the grafted group's OEt", "sort": "hydrogen abstraction by a radical", "process": "Steps of this sort occur in a plasma's half-cycle of atomic layer deposition. These molecules and this surface are one of many combinations that were calculated for comparison, and need not be a working process.", "equation": "O–Si(OEt)₃* + O → O–Si(OEt)₂(OCHMe)* + OH", "notation": "A star marks what is bound to the surface. The atoms before a grafted atom count the surface's hydrogens that its ligands have taken, and it may be bonded to more. OEt is ethoxo.", "surface": "α-cristobalite SiO₂(101) with 4.9 single silanols per nm², carrying the product of O–H* + Si(OEt)₄ → O–Si(OEt)₃* + EtOH. Its Si atom is bonded to one O of the face's own", "molecules": ["Si(OEt)₄, tetraethoxysilane (TEOS)", "O, oxygen atom"], "series": [{"series": "on α-cristobalite SiO₂(101) with 4.9 single silanols per nm²: first M(OEt)₄ binds at O–H and loses OEt as EtOH; and in this step the radical O takes a hydrogen from the grafted group's OEt", "what_changes": "the central atom M", "here": "Si"}, {"series": "on α-cristobalite SiO₂(101) with 4.9 single silanols per nm²: first SiL₄ binds at O–H and loses L as HL; and in this step the radical O takes a hydrogen from the grafted group's L", "what_changes": "the ligand L", "here": "OEt"}, {"series": "on α-cristobalite SiO₂(101) with 4.9 single silanols per nm²: first a precursor of Si binds at O–H and loses OEt as EtOH; and in this step the radical O takes a hydrogen from the grafted group's OEt", "what_changes": "the rest of the precursor", "here": "Si(OEt)₄"}, {"series": "on α-cristobalite SiO₂(101) with 4.9 single silanols per nm²: first Si(OEt)₄ binds at O–H and loses OEt as EtOH; and in this step the radical R takes a hydrogen from the grafted group's OEt", "what_changes": "the radical R", "here": "O"}], "method": {"slab": "The slab was cut from the bulk crystal, with two sheets of tetrahedra. Its lowest layers are held at the bulk's places, and their cut bonds are capped with H. Its top was annealed with the learned potential PET-MAD-S 1.6, and r²SCAN+rVV10 then chose among several forms. The cell has r²SCAN+rVV10's own lattice constants. For this record DFT relaxed all but the 40 held atoms of the slab's 136 (Si₃₃C₆H₃₀O₆₇), in a periodic cell of 12.86 by 12.86 Å at 99° (1.63 nm²) that is 25 Å high. Any DFT that went into making the slab beforehand, as for its lattice constants, was done in our DFT code, another plane-wave PAW code.", "dft": "Plane-wave PAW DFT in VASP 6.6.1, with a cutoff of 500 eV, the Γ point alone, Gaussian smearing of 0.01 eV and a dipole correction. Each gas is one molecule in a box, at the same cutoff. The PAW datasets are VASP's C_GW_new, H_GW, O_GW_new and Si, whose projectors are applied in real space on slabs. Structures were converged on r²SCAN+rVV10's own forces, to 0.03 eV/Å unless a doubt says otherwise, by our optimiser, in which a learned potential only chooses the next point. Each energy is then a single point from a fresh start, with its total moment held at a whole number. Where a closed shell on a slab had orbitals that polarise easily, or a narrow gap, a start with opposed moments was tried too, and a triplet if that won, if the gap was narrow or, in r²SCAN+rVV10, if one atom had filled and empty levels close together. A molecule with a small gap was tried at other total moments. Other methods began from r²SCAN+rVV10's moments, and on a slab kept an open shell's total. The lowest state is given, and that search can miss a lower one. The values in HSE06-D3(BJ), rev-vdW-DF2 and RPBE are such single points on r²SCAN+rVV10's structures, and not those methods' own minima or saddles. RPBE has no dispersion term, so can put a state that dispersion binds, as it does a large adsorbed molecule, far too high. Short launches in RPBE start each run, seed its spins, and print the charges of r²SCAN+rVV10's orbitals, which they then hold still. Their energies and forces, of which VASP can warn, aren't used.", "search": "The radical was set down by rule at the 2 most open sites, and the path was sought in DFT from there, with no wider search. Another path, or another reaction altogether, may exist.", "clusters": "A value “on a cluster” is the slab's in HSE06-D3(BJ), plus the named method's less HSE06-D3(BJ)'s on C2H6O2, which is cut from each structure around the reacting atoms, with H on its 1 cut bonds. A gas is its own cluster. Those runs are PySCF's, all-electron and scalar-relativistic (X2C), with density fitting and no counterpoise correction. The functionals are in x2c-TZVPPall with added diffuse functions, and the VV10 and rVV10 terms are evaluated on densities that were converged without them. CCSD(T) is on restricted Hartree–Fock orbitals in x2c-TZVPPall, with a frozen core, and without the empty natural orbitals that MP2 and HSE06 hardly fill. MP2 adds those orbitals and the step to x2c-QZVPPall with diffuse functions, without extrapolating. Whatever the cluster leaves out, such as most of a molecule's binding by dispersion, stays the hybrid's. In six other cases, ωB97M-V's values on a cluster lay a mean 0.07 eV (6%) from its values on the whole slab in our DFT code, mostly binding more, and 0.19 eV (25%) for one adsorption.", "zero_point_terms": "They are harmonic, from the vibrations of 9 atoms at and around the reacting bonds, with all the others held. Each is for r²SCAN+rVV10's own states, and needn't suit a method whose value is between others. DFT's are from central differences of 0.03 Å, which soften the turning of an X–H, so that a free H₂'s or HF's reads up to about 200i cm⁻¹. "}, "known_errors": ["This sort of step hasn't been checked against measurements. Where 17 of our saddles' energies from the gas were set against experiments, mostly for small molecules on silicon and metals, r²SCAN+rVV10 was off by 0.38 eV on average (70% of their mean size), and too low in 16. On the same structures the error was 0.30 eV (55%) in rev-vdW-DF2, 0.28 eV (51%) in RPBE. These checks, and any counts of repeated searches, are from calculations in our DFT code, another code. On our DFT code's structures for 81 cases, VASP's barriers and energies differed from that code's by a mean 0.016 eV in r²SCAN+rVV10 (1.4% of their mean size), by 0.009 eV or less in HSE06-D3(BJ) and RPBE (under 1%), and by 0.031 eV in rev-vdW-DF2 (3%). In the 38 quickest of 64 cases that were repeated whole, r²SCAN+rVV10's values differed by a median 0.013 eV (1%). But three of those searches ended with another path or site, and had values up to fourfold, or 1.5 eV, apart.", "In our DFT code, a finer k-mesh moved barriers and reaction energies by under 0.01 eV on average (under 1%), and by 0.17 eV at most.", "Energies are electronic ones, extrapolated to no smearing, with no zero-point, thermal or entropy terms and no spin–orbit coupling. They hold for this slab and coverage, and the slab's size wasn't varied for this case."], "reacting_bonds": {"site_and_mechanism": "from a CH₂ bonded to one C and one O", "bonds_to_form": ["O137–H120"], "bonds_to_break": ["C114–H120"]}, "outcome": "No barrier was found along this path. DFT followed it downhill to the reacted state. It starts 0.04 eV below the reactants apart, with the gas's nearest atom 2.3 Å from one of the surface's. The path's largest rise is from the path's end to the products apart.", "values": [{"quantity": "barrier from the path's start to its end", "definition": "No saddle was found, in r²SCAN+rVV10. The other methods didn't test that.", "eV": {"r²SCAN+rVV10": 0.0}}, {"quantity": "largest rise", "definition": "Each method's own largest rise from one state to a later one, between the reactants and the products, among the states that it calculated. In r²SCAN+rVV10 it's from the path's end to the products apart.", "eV": {"r²SCAN+rVV10": 0.2, "CCSD(T) on a cluster": null, "HSE06-D3(BJ)": 0.2, "rev-vdW-DF2": 0.22, "RPBE": 0.15, "ωB97M-V on a cluster": null}, "agreement": "The slab's 3 methods with dispersion span 0.02 eV, or 10% of r²SCAN+rVV10's value.", "zero_point_term_to_add_eV": {"r²SCAN+rVV10": -0.05}}, {"quantity": "reaction energy", "definition": "The energy of the products apart less that of the reactants apart. It's negative where the step releases energy. The surface after was relaxed from this path's end, and may not be in its lowest form.", "eV": {"r²SCAN+rVV10": -0.38, "CCSD(T) on a cluster": null, "HSE06-D3(BJ)": -0.22, "rev-vdW-DF2": -0.34, "RPBE": -0.41, "ωB97M-V on a cluster": null}, "agreement": "The slab's 3 methods with dispersion agree on the sign, and span 0.16 eV, or 42% of r²SCAN+rVV10's value. RPBE, without dispersion, has the same sign as r²SCAN+rVV10.", "zero_point_term_to_add_eV": {"r²SCAN+rVV10": -0.17}}, {"quantity": "reaction energy before anything leaves", "definition": "The energy of the path's end less that of the reactants apart.", "eV": {"r²SCAN+rVV10": -0.58, "CCSD(T) on a cluster": null, "HSE06-D3(BJ)": -0.42, "rev-vdW-DF2": -0.56, "RPBE": -0.56, "ωB97M-V on a cluster": null}, "agreement": "The slab's 3 methods with dispersion agree on the sign, and span 0.16 eV, or 28% of r²SCAN+rVV10's value. RPBE, without dispersion, has the same sign as r²SCAN+rVV10.", "zero_point_term_to_add_eV": {"r²SCAN+rVV10": -0.12}}, {"quantity": "desorption energy of what leaves", "definition": "The energy of the products apart less that of the path's end. It includes the surface's relaxation afterwards, and no barrier to it was searched for.", "eV": {"r²SCAN+rVV10": 0.2, "CCSD(T) on a cluster": null, "HSE06-D3(BJ)": 0.2, "rev-vdW-DF2": 0.22, "RPBE": 0.15, "ωB97M-V on a cluster": null}, "agreement": "The slab's 3 methods with dispersion agree on the sign, and span 0.02 eV, or 10% of r²SCAN+rVV10's value. RPBE, without dispersion, has the same sign as r²SCAN+rVV10.", "zero_point_term_to_add_eV": {"r²SCAN+rVV10": -0.05}}], "notes": ["A separate search over sites and conformers found no product of this equation alone that lies more than 0.05 eV below this path's.", "CCSD(T) on a cluster gave no energy for the arriving gas and the path's end. A closed shell or a doublet on the cluster can't stand for the slab's spin.", "ωB97M-V on a cluster gave no energy for the arriving gas and the path's end. A closed shell or a doublet on the cluster can't stand for the slab's spin.", "HSE06-D3(BJ)'s exact exchange is on VASP's coarser grid (PRECFOCK = Fast). "], "states": {"about": "All of these are r²SCAN+rVV10's, unless a key names another method. An atom's number is its place in the cell, and a bonded neighbour is any atom within about 1.3 times the sum of the covalent radii, which at a saddle can be a mere contact. Energies count from the surface before the step, with any arriving gas far away. Stiff vibrations are the harmonic ones above 1300 cm⁻¹, of the atoms around the reacting bonds alone. An atom's moment is that within its Voronoi cell. A slab's gap and edges are those of the whole thin slab at its k-points, surface states and underside included, so they aren't the material's own. Where a molecule has no bound empty level, its LUMO is a state of its box. The dipole is the whole cell's, and is positive where its positive end is on top. Bader's charges are from VASP's smooth valence density, in basins that critic2 found, and in tests lay up to 0.23 e from those of our DFT code (about 6% of Si's, and 10% of H's). ", "in_order": [{"state": "the surface before the step", "is": "a minimum", "lengths_Å": {"C114–H120": 1.09}, "bonded_neighbours_Å": {"C114": "H120 1.09, H119 1.10, O115 1.44, C113 1.51", "H120": "C114 1.09"}, "bader_charges_e": {"C114": 0.49, "H120": 0.04}, "gap_eV": {"r²SCAN+rVV10": 6.05, "HSE06-D3(BJ)": 7.08}, "band_edges_from_the_vacuum_eV": {"r²SCAN+rVV10": {"highest_filled": -7.14, "lowest_empty": -1.09}, "HSE06-D3(BJ)": {"highest_filled": -7.99, "lowest_empty": -0.9}}, "dipole_e_Å": 0.33}, {"state": "the arriving gas", "is": "an atom of O", "bonded_neighbours_Å": {"O137": "none"}, "bader_charges_e": {"O137": 0.0}, "moments_muB": {"molecule": 2.0, "O137": 2.0}}, {"state": "the path's start", "is": "no minimum, but the point from which DFT's free relaxation began, as a rule placed it", "energy_eV": -0.04, "lengths_Å": {"O137–H120": 2.34, "C114–H120": 1.1}}, {"state": "the path's end", "is": "a minimum", "energy_eV": -0.58, "lengths_Å": {"O137–H120": 0.99, "C114–H120": 2.03}, "bonded_neighbours_Å": {"C114": "H119 1.09, O115 1.38, C113 1.48", "H120": "O137 0.99", "O137": "H120 0.99"}, "bader_charges_e": {"C114": 0.47, "H120": 0.6, "O137": -0.64}, "moments_muB": {"cell": 2.0, "O137": 1.0, "C114": 0.62, "H120": 0.13}, "gap_eV": {"r²SCAN+rVV10": 0.48, "HSE06-D3(BJ)": 1.75}, "dipole_e_Å": -0.1}, {"state": "the surface after the step", "is": "a minimum", "stiff_vibrations_per_cm": [1351, 1401, 1447, 1460, 2915, 3027, 3116, 3146], "bonded_neighbours_Å": {"C114": "H119 1.09, O115 1.38, C113 1.47"}, "bader_charges_e": {"C114": 0.5}, "moments_muB": {"cell": 1.0, "C114": 0.74}, "gap_eV": {"r²SCAN+rVV10": 3.13, "HSE06-D3(BJ)": 3.88}, "band_edges_from_the_vacuum_eV": {"r²SCAN+rVV10": {"highest_filled": -4.46, "lowest_empty": -1.33}, "HSE06-D3(BJ)": {"highest_filled": -5.04, "lowest_empty": -1.16}}, "dipole_e_Å": 0.26}, {"state": "the leaving gas", "is": "a molecule of HO", "lengths_Å": {"O137–H120": 0.97}, "stiff_vibrations_per_cm": [3693], "bonded_neighbours_Å": {"H120": "O137 0.97", "O137": "H120 0.97"}, "bader_charges_e": {"H120": 0.62, "O137": -0.62}, "moments_muB": {"molecule": 1.0, "O137": 0.95}, "homo_lumo_gap_eV": {"r²SCAN+rVV10": 2.33, "HSE06-D3(BJ)": 4.09}}]}, "structures": {"about": "Positions in Å of the reacting groups and the atoms that hold them, with the vacuum along +z. The slab is periodic in its plane, so two bonded atoms may be printed a cell apart. The minima and saddles are r²SCAN+rVV10's.", "the path's start": "C113 -0.98 9.11 15.60; C114 -0.86 10.58 15.95; O115 0.48 10.93 16.32; H119 -1.19 11.21 15.11; H120 -1.49 10.82 16.81; O137 -2.85 11.32 18.65", "the path's end": "C113 -1.32 9.27 15.82; C114 -0.85 10.67 15.88; O115 0.46 10.86 16.25; H119 -1.29 11.45 15.26; H120 -1.89 11.30 17.50; O137 -2.38 11.52 18.34"}, "run_times": ["search for the lowest product with the learned potential PET-MAD and D3(BJ), 2 runs (137 to 145 atoms): 788 to 831 s each on 16 vCPUs (AMD EPYC).", "first guesses at the step's saddles with the learned potential PET-MAD and D3(BJ) (145 atoms): 790 s on 16 vCPUs (AMD EPYC).", "relaxations with a learned potential, and not DFT (136 atoms): 92 s on one shared H100.", "checks of the proposed structures with the learned potential PET-MAD and D3(BJ) (145 atoms): 71 s on 8 vCPUs (Intel Xeon).", "single points of a molecule or a capped cluster in HSE06-D3(BJ), ωB97M-V, r²SCAN+rVV10, in a triple-zeta basis, in PySCF, 3 runs (2 to 9 atoms): 16 to 49 s each on 8 vCPUs (AMD EPYC).", "CCSD(T) of a molecule or a capped cluster in a triple-zeta basis, with MP2 in a quadruple-zeta one, in PySCF, 3 runs (2 to 9 atoms): 14 to 46 s each on 8 vCPUs (AMD EPYC)."]}